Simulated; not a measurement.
{"formula": "KAlP2O7", "space_group": "P2_1/c", "property": "orbital make-up of the electronic states", "method": {"name": "r²SCAN, with Löwdin's projections of the states", "program": "our DFT code", "known_error": "In our tests on 61 crystals, our DFT code and VASP agreed within 0.05 eV on a centre and 1 point on a share nine times in ten, but another choice of orbitals often changes a share by 10 to 60% of itself, and typically moves a centre by 0.1 eV, or by 0.3 for an early metal's d and 0.7 for a metal's p."}, "notes": ["Our DFT code projects the states on free atoms' orbitals, made orthogonal by Löwdin's method, and our own script averages over energy, so counts and shares are approximate.", "A shell's centre is the mean energy of the middle 80% of its filled states, over all its element's atoms, and its marks are the means around their 10% and 90% points. Its count includes its share of the bonds, so a formally empty shell has one too.", "What a shell has below the lowest energy that is counted, as in the 2s bands of N, O and F, is left out, so its count can be short.", "Energies are from the valence-band top, and states are counted down to −12 eV, or −17 for K 3p. A shell may have gaps between its marks, so its centre is a mean and needn't be a level. Weight in a distant band can pull a mark far out, and the centre too.", "The shares of the highest filled and the lowest empty state are means over any states that are degenerate with them. Those within 0.3 eV can differ, since a flatter band nearby can outweigh that state.", "The remaining notes are on the crystal's structure and ground state.", "The gap in r²SCAN is typically 20 to 30% too narrow, by our tests."], "caution": "Some of these results are doubtful; see the notes after them.", "values": {"filled_shells": {"K 3p": {"electrons_per_atom": 6.0, "centre_eV": -11.13, "lower_mark_eV": -11.2, "upper_mark_eV": -11.1}, "Al 3p": {"electrons_per_atom": 0.8, "centre_eV": -5.59, "lower_mark_eV": -8.1, "upper_mark_eV": -2.7}, "P 3p": {"electrons_per_atom": 1.1, "centre_eV": -5.44, "lower_mark_eV": -8.4, "upper_mark_eV": -2.3}, "O 2p": {"electrons_per_atom": 5.1, "centre_eV": -2.98, "lower_mark_eV": -7.0, "upper_mark_eV": -0.6}}, "shares_within_0.3_eV_of_the_valence_band_top_percent": {"O 2p": 98, "the rest": 1}, "shares_within_0.3_eV_of_the_conduction_band_bottom_percent": {"O 2p": 3, "Al 3p": 2, "P 3p": 1, "the rest": 95}, "shares_of_the_highest_filled_state_percent": {"O 2p": 98, "the rest": 1}, "shares_of_the_lowest_empty_state_percent": {"O 2p": 1, "Al 3p": 1, "P 3p": 1, "the rest": 97}}, "structure": {"cell": {"a": 7.336, "b": 9.673, "c": 8.065, "beta": 106.99}, "sites": [["K", "4e", 0.1785, 0.1807, 0.0561], ["Al", "4e", 0.2369, 0.5998, 0.2607], ["P", "4e", 0.1291, 0.5961, 0.8326], ["P", "4e", 0.4373, 0.6328, 0.6897], ["O", "4e", 0.0169, 0.5034, 0.2766], ["O", "4e", 0.0866, 0.74, 0.7552], ["O", "4e", 0.1482, 0.5915, 0.0216], ["O", "4e", 0.3211, 0.6048, 0.5052], ["O", "4e", 0.3305, 0.5489, 0.8084], ["O", "4e", 0.3635, 0.0725, 0.7639], ["O", "4e", 0.4448, 0.7163, 0.2458]], "relaxed_in": "r²SCAN", "starting_structure": "a measured one from the Crystallography Open Database"}, "ground_state": {"method": "r²SCAN", "program": "our DFT code", "energy_above_hull_meV_per_atom": 0, "magnetic_order": "none"}, "notes_on_the_results": {"notes": ["The highest energy at which K 3p holds most of the states is −11.03 eV, and the next band begins 0.85 eV above that.", "The rest of the states lies in shells that aren't named, such as most elements' outer s, or in no orbital, as between the atoms. At the conduction-band bottom it is so large that the named shells are a poor description. Most metals' empty p shells aren't projected on, so their neighbours' counts and shares take in part of that weight."]}, "run_times": {"this_property": ["Our DFT code, r²SCAN single point with density of states (44 atoms, 48 k-points, 384-point k-mesh for the density of states): 2.2 min on 16 vCPUs (AMD EPYC)."]}}